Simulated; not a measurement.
{"formula": "Bi3InSe6", "space_group": "R3m", "property": "surface energy and band edges", "of": {"face": "(0 0 0 1)", "terminations": ["Se, with Bi at 1.58 Å, Se at 3.52 Å, Bi at 5.49 Å, Se at 7.06 Å and Se at 9.95 Å beneath it as cut", "Se, with Bi at 1.57 Å, Se at 3.54 Å and In at 5.30 Å beneath it as cut"]}, "method": {"name": "r²SCAN+rVV10 on a slab", "program": "dft"}, "notes": ["The cut breaks no bond between nearest neighbours.", "The slab's two sides differ, so its energy and stress are their means, and any pair of numbers is in the order of the terminations.", "The slab is bare and stoichiometric. A learned potential (PET-OMat) chose its cut.", "The values leave out spin–orbit coupling.", "The remaining notes are on the crystal's structure and ground state.", "The ground state's two gaps alone don't show whether spin–orbit coupling has inverted the bands.", "Without spin–orbit coupling, the gap in r²SCAN+rVV10 of a compound of Pb, Bi or Po can be far wider than the real one, as it is in PbTe and Bi₂Te₃.", "With spin–orbit coupling a gap in r²SCAN+rVV10 is usually too narrow, unless the bands are inverted, so it needn't be nearer the real one than the gap without."], "caution": "Some of these results are doubtful; see the notes after them.", "structure": {"cell": {"a": 4.096, "c": 58.049}, "sites": [["Bi", "3a", 0, 0, 0], ["Bi", "3a", 0, 0, 0.1028], ["Bi", "3a", 0, 0, 0.5035], ["In", "3a", 0, 0, 0.6023], ["Se", "3a", 0, 0, 0.1972], ["Se", "3a", 0, 0, 0.2994], ["Se", "3a", 0, 0, 0.4089], ["Se", "3a", 0, 0, 0.6936], ["Se", "3a", 0, 0, 0.803], ["Se", "3a", 0, 0, 0.9136]], "relaxed_in": "r²SCAN+rVV10", "starting_structure": "a calculated one from the Materials Project", "slab": {"atoms": 20, "thickness_A": 38.7, "surface_cell": {"a": 4.1, "b": 4.1, "gamma": 120.0}}}, "values": {"mean_surface_energy_J_per_m2": null, "ionisation_energy_eV": null, "electron_affinity_eV": null}, "ground_state": {"method": "r²SCAN+rVV10", "program": "dft", "energy_above_hull_meV_per_atom": 4, "magnetic_order": "none"}, "notes_on_the_results": {"notes": ["As cut, the slab has an electric field inside, from a polar cut or from charge that passes between its sides, and it wasn't relaxed. Another termination of this face needn't have one. Such a field tilts a slab's levels, and makes its energy depend on its thickness. So its figures are unreliable, and none is given as a value."], "on_the_method": {"known_error": "None applies, since it gives no value."}}, "run_times": {"this_property": ["The learned potential PET-OMat, first guess at the structure, which DFT may not use (10 atoms): 8 s on 4 vCPUs (Intel Xeon).", "The learned potential PET-OMat, screening and relaxations of candidate slabs (at most 128 atoms, 14 faces): 5.3 min on 16 vCPUs (AMD EPYC).", "r²SCAN+rVV10 single point, 3 runs: from 13 s (10 atoms, 50 k-points) to 23 s (20 atoms, 25 k-points, cell with vacuum) on 4 vCPUs (AMD EPYC), summing to 58 s.", "r²SCAN+rVV10 single point with band energies, 2 runs (10 atoms, bands at 1 k-point): 7 s (25 k-points) and 10 s (64 k-points) on 4 vCPUs (AMD EPYC).", "HSE06 single point with band energies (10 atoms, 64 k-points, bands at 3 k-points): 75 s on 16 vCPUs (AMD EPYC).", "Together these used 1.9 vCPU-hours.", "These runs were for 2 cuts of its faces together."]}}